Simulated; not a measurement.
{"formula": "Li2PbMg3O6", "space_group": "C2/m", "property": "effective masses", "method": {"name": "r²SCAN without spin–orbit coupling or phonons, as the bare bands' conductivity masses, averaged over each edge's carriers at 300 K", "program": "The DFT code and BoltzTraP2 26.3.1", "known_error": "In our tests against HSE06 with spin–orbit coupling, r²SCAN's mean masses were 8% off for the electrons of 12 semiconductors and 13% off for the holes of nine, which were mostly too light."}, "notes": ["A carrier's mass is the harmonic mean over directions.", "The distance to the next band is the least at one k-point, among the states within 0.1 eV of the edge.", "Spin–orbit coupling on its heavy atoms can change the masses markedly.", "Coordinates of k are in the reciprocal axes of the conventional cell.", "The remaining notes are on the crystal's structure and ground state.", "The gap in r²SCAN is typically 20 to 30% too narrow, by our tests."], "structure": {"cell": {"a": 5.248, "b": 9.088, "c": 5.288, "beta": 109.15}, "sites": [["Li", "4g", 0, 0.3354, 0], ["Pb", "2a", 0, 0, 0], ["Mg", "2d", 0, 0.5, 0.5], ["Mg", "4h", 0, 0.172, 0.5], ["O", "4i", 0.2401, 0, 0.7382], ["O", "8j", 0.2465, 0.3359, 0.7329]], "relaxed_in": "r²SCAN", "starting_structure": "a calculated one from the Alexandria database"}, "values": {"electron_mass_mₑ": 0.43, "electron_masses_by_direction_mₑ": {"at 11° from [101]": 0.36, "along b": 0.47, "at 12° from [10−1]": 0.48}, "electron_density_of_states_mass_mₑ": 0.42, "effective_density_of_conduction_states_at_300_K_per_cm3": 6.8e+18, "conduction_bottom_at": "Γ", "distance_to_the_next_conduction_band_eV": 4.96, "hole_mass_mₑ": 2.4, "hole_masses_by_direction_mₑ": {"at 6° from a": 1.8, "along b": 2.1, "at 6° from the normal to the ab plane": 4.6}, "hole_density_of_states_mass_mₑ": 5.1, "effective_density_of_valence_states_at_300_K_per_cm3": 2.9e+20, "valence_top_at": "zone-boundary point k = (0, 0, 0.5)", "distance_to_the_next_valence_band_eV": 0.0}, "ground_state": {"method": "r²SCAN", "program": "dft", "energy_above_hull_meV_per_atom": 8, "magnetic_order": "none"}, "run_times": {"this_property": ["r²SCAN single point with band energies, 5 runs (12 atoms, 84 k-points): from 7 s (bands at 150 k-points) to 14 s (bands at 305 k-points) on 16 vCPUs (Intel Xeon), summing to 50 s.", "BoltzTraP2, band interpolation and Boltzmann transport (12 atoms, 6 bands, 674 irreducible k-points): 13 s on 4 vCPUs (AMD EPYC).", "Together these used 14 vCPU-minutes."]}}